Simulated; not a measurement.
{"formula": "NdSeF", "space_group": "P4/nmm", "property": "dielectric response", "method": {"name": "r²SCAN perturbation theory, at 0 K", "program": "our DFT code", "known_error": "In our tests against measurements, in r²SCAN, electronic permittivities of main-group and closed-shell compounds were typically 4% too high (65 crystals), and static ones under 20 were 4% off (85, mostly measured at room temperature), but no tested crystal had 4f in the core without being an oxide."}, "notes": ["In our tests on crystals that have gaps under 1.5 eV and no Pb or Bi, the electronic permittivity was up to 40% off.", "The indices and the reflectance, at normal incidence, hold well below the gap and above the vibrations, and the polarisability is by Clausius and Mossotti's relation. A single permittivity is a mean over directions, and the single index and the reflectance follow from the mean electronic permittivity. The principal indices are listed lowest first, and the birefringence is their spread.", "Tensors have x along a and y in the plane of a and b, and a Born tensor is that of the atom at its site's listed position, with a row for each direction of the field.", "The listed frequencies are harmonic, at Γ and transverse, with each degenerate set given once. Stability away from Γ wasn't calculated.", "The remaining notes are on the crystal's structure and ground state.", "Nd is calculated as trivalent, with its 4f electrons held in the core, so their moment and levels are left out. Its PAW file is pslibrary's, regenerated with an added f projector that was set by agreement with VASP.", "The gap in r²SCAN is typically 20 to 30% too narrow, by our tests."], "caution": "Some of these results are doubtful; see the notes after them.", "structure": {"origin_choice": 2, "cell": {"a": 4.042, "c": 7.156}, "sites": [["Nd", "2c", 0.25, 0.25, 0.2168], ["Se", "2c", 0.25, 0.25, 0.6474], ["F", "2a", 0.75, 0.25, 0]], "relaxed_in": "r²SCAN", "starting_structure": "a calculated one from the Materials Project"}, "values": {"static_permittivity": 15.7, "electronic_permittivity": 6.1, "ionic_permittivity": 9.56, "refractive_index": 2.47, "principal_refractive_indices": [2.231, 2.581, 2.581], "birefringence": 0.35, "reflectance_below_the_gap": 0.179, "electronic_polarisability_Å3_per_formula_unit": 8.78, "static_permittivity_tensor": [[16.1, 0, 0], [0, 16.1, 0], [0, 0, 14.7]], "electronic_permittivity_tensor": [[6.66, 0, 0], [0, 6.66, 0], [0, 0, 4.98]], "born_charges_e": [{"site": "Nd", "mean": 4.08, "tensor": [[4.15, 0, 0], [0, 4.15, 0], [0, 0, 3.92]]}, {"site": "Se", "mean": -2.3, "tensor": [[-2.72, 0, 0], [0, -2.72, 0], [0, 0, -1.46]]}, {"site": "F", "mean": -1.78, "tensor": [[-1.44, 0, 0], [0, -1.44, 0], [0, 0, -2.46]]}], "infrared_active_frequencies_cm-1": [144, 148, 199, 308], "permittivity_that_each_adds": [2.43, 3.89, 2.43, 0.81], "other_optical_frequencies_cm-1": [85, 149, 166, 167, 261, 276], "highest_polar_longitudinal_frequency_cm-1": 393}, "ground_state": {"method": "r²SCAN", "program": "our DFT code", "energy_above_hull_meV_per_atom": 0, "magnetic_order_without_4f_moments": "none"}, "notes_on_the_results": {"notes": ["The least direct gap is only 1.37 eV in r²SCAN, whose gaps are usually too narrow, so the electronic permittivity and the figures that grow with it may be too large. In our tests r²SCAN's ε∞ was 7% above measurement in GaAs, but 29% in Cu₂O, whose band edge has d states.", "Of the 9.56 that the ions add to the mean permittivity, 3.89 comes from the vibration at 148 cm⁻¹ (kinetic energy 67% Se and 30% Nd), 2.43 from that at 144 cm⁻¹ (58% Se and 39% Nd) and 2.43 from that at 199 cm⁻¹ (90% F and 10% Nd). The polar vibrations' mean frequency, weighted by what each adds and taken over inverse squares, is 162 cm⁻¹.", "The lowest optical vibration's kinetic energy is 79% Nd and 21% Se, and the highest one's 89% F.", "The structure's symmetry forbids piezoelectricity.", "The remaining notes are on the crystal's structure and ground state.", "Only estimates put some other structures of this formula higher, so one may still be lower. They rest partly on a stored DFT result in VASP's r²SCAN+rVV10, shifted by a fit to the scale of our DFT code's r²SCAN, and partly on a structure that a learned potential relaxed, and DFT didn't."]}, "run_times": {"this_property": ["Our DFT code, r²SCAN DFPT Γ-point phonons, permittivity and Born charges with their ground state (6 atoms, 192 k-points, 384-point k-mesh for the field's response in a reduced basis, 864-point k-mesh for the sum of the electric susceptibility): 77 s on 16 vCPUs (AMD EPYC)."]}}